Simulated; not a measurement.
{"formula": "AcFeO3", "space_group": "Imma", "property": "magnetic ground state among collinear orders", "method": {"name": "r²SCAN+U (U = 2.5 eV on Fe)", "program": "dft", "known_error": "On oxides and halides with a U in our tests, it told rightly whether a magnet has a net moment or is an antiferromagnet in 158 of 184, missed measured ordered moments by 0.3 μB on average, and gave an order to 10 of 11 that really have none."}, "notes": ["The moments are spins alone, and a site's is that within a sphere whose radius is about 0.4 of its atom's shortest bond.", "The values with spin–orbit coupling rest on a further run, with no atom moved and the spins started along c. All the others leave it out.", "In our tests on oxides, the gap in r²SCAN with a U missed measured ones by 0.5 eV on average, and was about as often too wide as too narrow."], "caution": "Some of these results are doubtful; see the notes after them.", "values": {"magnetic_order": "antiferromagnetic", "kind_of_order_is_decided_in_this_method": true, "net_moment_μB_per_formula_unit": 0.0, "site_moments_μB": {"Fe": [3.92, -3.92]}, "with_spin_orbit": {"sizes_of_spin_moments_μB": {"Fe": 3.92}}, "without_it_on_the_same_k_points": {"sizes_of_spin_moments_μB": {"Fe": 3.92}}, "list_of_orders": [{"order": "the ground state's order (spins opposed in all of the Fe–Fe pairs at 3.99 Å, all at 4.01 Å and none at 5.66 Å)", "energy_meV_per_magnetic_atom": -262}, {"order": "spins opposed in half of the Fe–Fe pairs at 3.99 Å, all at 4.01 Å and 2/5 at 5.66 Å", "energy_meV_per_magnetic_atom": -226}, {"order": "spins opposed in none of the Fe–Fe pairs at 3.99 Å, all at 4.01 Å and 4/5 at 5.66 Å", "energy_meV_per_magnetic_atom": -188}, {"order": "spins opposed in all of the Fe–Fe pairs at 3.99 Å, half at 4.01 Å and 3/5 at 5.66 Å", "energy_meV_per_magnetic_atom": -185}, {"order": "parallel spins", "energy_meV_per_magnetic_atom": 0}]}, "structure": {"cell": {"a": 5.627, "b": 7.953, "c": 5.674}, "sites": [["Fe", "4a", 0, 0, 0], ["Ac", "4e", 0, 0.25, 0.4974], ["O", "4e", 0, 0.25, 0.9463], ["O", "8g", 0.25, 0.0284, 0.25]], "relaxed_in": "r²SCAN+U (U = 2.5 eV on Fe)", "starting_structure": "a calculated one from the Open Quantum Materials Database"}, "ground_state": {"method": "r²SCAN+U", "program": "dft", "energy_above_hull_meV_per_atom": 0}, "notes_on_the_results": {"notes": ["By their coarse meshes of k-points, the list's energies can be several meV off.", "The crystal's relaxation began in space group Pnma with 20 atoms in the primitive cell, and ended within 0.03 Å of the higher symmetry of space group Imma.", "Spins are opposed in all of the Fe–Fe pairs at 3.98 Å and in all at 4.00 Å. The spins form alternating (011) layers, 2.3 Å apart. The pairs that O bridges at over 140° are Fe–O–Fe at 3.98 Å (163°) and 4.00 Å (167°), all opposed.", "This is the lowest state found from 18 collinear starts. The list's distances and energies, per Fe, are from rougher runs with fewer k-points, on the structure relaxed from parallel spins. With the two compared states relaxed and with the full k-points, this state lies 271 meV per Fe below parallel spins. The list leaves out further states, from −184 up."]}}